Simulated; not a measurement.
{"formula": "Bi4SnSe7", "space_group": "P-3m1", "property": "phonon spectrum", "method": {"name": "harmonic phonons by finite displacements in r²SCAN+rVV10", "program": "The DFT code for the forces and phonopy 4.13 for the interpolation, with our own scripts for the force constants and sums", "known_error": "In our tests of r²SCAN on insulators without moments, the highest optical frequency at Γ, without any longitudinal shift, was typically 1.3% from the measured one (91 crystals) and the entropy at 298 K 1.2% (62), with nine in ten within about 6 and 4%, but one soft polar mode was 30% too low."}, "notes": ["The force constants are from frozen waves at 4 distinct wavevectors, on a superlattice that is at least 8 Å across.", "The LO–TO splitting is from Born charges and ε∞ found by perturbation theory with r²SCAN.", "The sums over the modes are given whether or not the crystal survives to each temperature, and leave out anharmonicity and thermal expansion.", "An instability between the calculated wavevectors could be missed, as could a weak one to a uniform strain.", "The Debye temperature is that of a Debye spectrum with the same mean frequency, and can lie far from the usual one, which rests on the sound waves.", "The dispersion's lines are in the reciprocal axes of the conventional cell, and run from Γ up to the wave that doubles the primitive cell. A point with * is interpolated, which is least sure for the lowest branches, and can make a real mode imaginary. At ζ = 0 the longitudinal modes have their shift for that direction. On a superlattice under 10 Å across, a low mode with * can be off by half or more, as one was in our test of HfVGe.", "The vibrations are calculated without spin–orbit coupling, which can shift them with such heavy atoms.", "The remaining notes are on the crystal's structure and ground state.", "Without spin–orbit coupling, the gap in r²SCAN+rVV10 of a compound of Pb, Bi or Po can be far wider than the real one, as it is in PbTe and Bi₂Te₃.", "With spin–orbit coupling a gap in r²SCAN+rVV10 is usually too narrow, so it needn't be nearer the real one than the gap without."], "caution": "Some of these results are doubtful; see the notes after them.", "values": {"has_imaginary_modes": false, "highest_frequency_cm-1": 181, "optical_frequencies_at_gamma_cm-1": [15, 15, 24, 29, 29, 39, 39, 49, 56, 56, 65, 65, 70, 83, 83, 101, 109, 109, 132, 132, 135, 135, 137, 137, 139, 139, 145, 152, 161, 175, 178, 180, 181], "frequencies_at_zone_boundary_cm-1": {"A": [10, 10, 12, 12, 15, 17, 29, 29, 39, 39, 50, 56, 56, 67, 67, 70, 81, 81, 102, 110, 110, 132, 132, 135, 135, 137, 137, 139, 139, 152, 159, 168, 176, 178, 180, 181], "M": [39, 41, 45, 46, 48, 49, 54, 56, 58, 65, 70, 71, 76, 79, 87, 88, 89, 92, 93, 102, 119, 120, 121, 125, 127, 132, 132, 135, 137, 141, 146, 146, 157, 159, 163, 165], "L": [39, 41, 45, 46, 48, 49, 54, 56, 58, 65, 70, 71, 76, 79, 85, 87, 89, 92, 93, 104, 119, 120, 120, 125, 129, 131, 133, 135, 135, 142, 145, 147, 157, 160, 162, 165]}, "dispersion_cm-1": {"(ζ, 0, 0)": {"ζ = 0": [0, 0, 0, 15, 15, 24, 29, 29, 39, 39, 49, 56, 56, 65, 70, 81, 83, 101, 109, 109, 129, 132, 132, 135, 137, 137, 139, 139, 145, 152, 161, 166, 175, 178, 179, 181], "ζ = 1/4*": [35, 39, 42, 43, 44, 45, 45, 52, 57, 63, 65, 69, 80, 81, 93, 97, 102, 106, 113, 119, 121, 122, 123, 126, 129, 130, 130, 139, 145, 148, 152, 155, 162, 163, 169, 170], "ζ = 1/2": [39, 41, 45, 46, 48, 49, 54, 56, 58, 65, 70, 71, 76, 79, 87, 88, 89, 92, 93, 102, 119, 120, 121, 125, 127, 132, 132, 135, 137, 141, 146, 146, 157, 159, 163, 165]}, "(ζ, ζ, 0)": {"ζ = 0": [0, 0, 0, 15, 15, 24, 29, 29, 39, 39, 49, 56, 56, 65, 70, 81, 83, 101, 109, 109, 129, 132, 132, 135, 137, 137, 139, 139, 145, 152, 161, 166, 175, 178, 179, 181], "ζ = 1/3*": [45, 45, 46, 46, 48, 56, 57, 59, 59, 77, 77, 78, 93, 96, 96, 108, 109, 109, 113, 113, 114, 114, 114, 115, 124, 124, 126, 126, 126, 131, 133, 133, 149, 149, 150, 150], "ζ = 1/2": [39, 41, 45, 46, 48, 49, 54, 56, 58, 65, 70, 71, 76, 79, 87, 88, 89, 92, 93, 102, 119, 120, 121, 125, 127, 132, 132, 135, 137, 141, 146, 146, 157, 159, 163, 165]}, "(0, 0, ζ)": {"ζ = 0": [0, 0, 0, 15, 15, 24, 29, 29, 39, 39, 49, 56, 56, 65, 65, 70, 83, 83, 102, 109, 109, 132, 132, 135, 135, 137, 137, 139, 139, 152, 159, 168, 176, 179, 179, 181], "ζ = 1/4*": [6, 6, 8, 14, 14, 22, 29, 29, 39, 39, 49, 56, 56, 66, 66, 70, 82, 82, 102, 109, 109, 132, 132, 135, 135, 137, 137, 139, 139, 152, 159, 168, 176, 178, 180, 181], "ζ = 1/2": [10, 10, 12, 12, 15, 17, 29, 29, 39, 39, 50, 56, 56, 67, 67, 70, 81, 81, 102, 110, 110, 132, 132, 135, 135, 137, 137, 139, 139, 152, 159, 168, 176, 178, 180, 181]}}, "density_of_states": {"bin_width_cm-1": 10, "percent_of_modes": [0, 0, 1, 2, 13, 10, 5, 5, 5, 6, 6, 8, 12, 8, 7, 7, 5, 1, 0]}, "mean_frequency_cm-1": 101, "mean_frequency_by_element_cm-1": {"Bi": 73, "Sn": 80, "Se": 119}, "debye_temperature_of_the_mean_frequency_K": 193, "widest_gap_cm-1": 0, "zero_point_energy_meV_per_atom": 18.7, "vibrational_free_energy_meV_per_atom": {"50 K": 17, "100 K": 10, "200 K": -21, "298 K": -63, "600 K": -236, "1000 K": -525}, "vibrational_entropy_J_per_K_mol_atoms": {"50 K": 8.5, "100 K": 20.6, "200 K": 36.1, "298 K": 45.8, "600 K": 63.0, "1000 K": 75.7}, "isochoric_heat_capacity_J_per_K_mol_atoms": {"50 K": 13.3, "100 K": 20.7, "200 K": 23.7, "298 K": 24.4, "600 K": 24.8, "1000 K": 24.9}, "isochoric_specific_heat_at_298_K_J_per_g_K": 0.194, "mean_on_site_force_constant_N_per_m": {"Bi": 85, "Sn": 51, "Se": 71}, "rms_displacement_along_one_axis_at_298_K_Å": {"Bi": 0.114, "Sn": 0.121, "Se": 0.106}, "rms_displacement_along_one_axis_at_0_K_Å": {"Bi": 0.037, "Sn": 0.045, "Se": 0.045}, "rms_displacement_by_axis_at_298_K_Å": {"Bi": {"c": 0.131, "perpendicular to c": 0.104}, "Sn": {"c": 0.138, "perpendicular to c": 0.111}, "Se": {"c": 0.118, "perpendicular to c": 0.099}}}, "structure": {"cell": {"a": 4.157, "c": 23.003}, "sites": [["Bi", "2d", "1/3", "2/3", 0.1612], ["Bi", "2d", "1/3", "2/3", 0.4162], ["Sn", "1a", 0, 0, 0], ["Se", "1b", 0, 0, 0.5], ["Se", "2c", 0, 0, 0.2281], ["Se", "2d", "1/3", "2/3", 0.6511], ["Se", "2d", "1/3", "2/3", 0.9236]], "relaxed_in": "r²SCAN+rVV10", "starting_structure": "a calculated one from the Alexandria database"}, "ground_state": {"method": "r²SCAN+rVV10", "program": "dft", "energy_above_hull_meV_per_atom": 6, "magnetic_order": "none"}, "notes_on_the_results": {"notes": ["The optical frequencies at Γ are without the shift of the longitudinal modes, which takes none above the highest.", "The zone's boundary is listed only where a wave doubles the cell. The softest mode there has 52% of its kinetic energy on Bi, 32% on Se and 16% on Sn, and moves the atoms mostly perpendicular to c.", "The spectrum has no gap wider than 6 cm⁻¹.", "The displacements are rough, since they rest on long waves that slide layers, chains or molecules past one another."]}, "run_times": {"this_property": ["r²SCAN+rVV10 single point (12 atoms, 200 k-points): 19 s on 4 vCPUs (AMD EPYC).", "r²SCAN+rVV10 single point, 46 runs: from 22 s (12 atoms, 200 k-points) to 86 s (24 atoms, 100 k-points) on 16 vCPUs (AMD EPYC), summing to 43 min.", "r²SCAN DFPT permittivity and Born charges with their ground state (12 atoms, 144 k-points, further k-points of its own for the field's response): 97 s on 16 vCPUs (AMD EPYC).", "phonopy, phonon spectrum and thermal properties from given force constants (12 atoms): 3 s on 4 vCPUs (AMD EPYC).", "phonopy, phonon density of states from given force constants (12 atoms): 2 s on 4 vCPUs (AMD EPYC).", "phonopy, phonon dispersion from given force constants (12 atoms): 2 s on 4 vCPUs (AMD EPYC).", "Together these used 12 vCPU-hours."]}}